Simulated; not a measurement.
{"formula": "Zr3NiPdAuZn3", "space_group": "P-6", "property": "relaxed structure and formation energy", "method": {"name": "r²SCAN", "program": "our DFT code", "known_error": "On alloys and other crystals with few anions or none in our tests, it missed measured formation enthalpies by 0.05 eV per atom and volumes by 1.5% on average. Its competing phases and elements may have used any of our builds. Put on one zero, their energies agreed within 0.13 meV per atom in nine of ten, but about one magnetic run in fifty ended in another state."}, "notes": ["A learned potential took the relaxation's first steps, and DFT finished it. No distortion of lower symmetry was looked for, except any that an order of spins or orbitals brings, so the crystal may be unstable against one.", "The values with spin–orbit coupling rest on a further run, with no atom moved. All the others leave it out. In our tests on six compounds, our DFT code and VASP differed by 0.01 eV per atom on average in the coupling's effect on the formation energy.", "The hull is built from a list of measured and predicted phases of these elements, in the same method. Most of those were relaxed by a learned potential and then loosely by DFT, which in a few left the potential's cell as it was.", "In our tests the cohesive energies of 22 transition metals missed by 0.4 eV per atom on average, and a compound carries its elements' errors in proportion.", "The states at the Fermi level are averaged over about 0.1 eV.", "Our list of phases has no other structure of this formula, so none was compared."], "structure": {"cell": {"a": 7.133, "c": 3.46}, "sites": [["Zr", "3j", 0.0662, 0.3199, 0], ["Ni", "1b", 0, 0, 0.5], ["Pd", "1d", "1/3", "2/3", 0.5], ["Au", "1e", "2/3", "1/3", 0], ["Zn", "3k", 0.3886, 0.3282, 0.5]], "relaxed_in": "r²SCAN", "before_relaxation": {"source": "a calculated one from the Open Quantum Materials Database", "space_group": "P-6", "cell": {"a": 7.196, "c": 3.469}, "sites": [["Zr", "3j", 0.0657, 0.3214, 0], ["Ni", "1b", 0, 0, 0.5], ["Pd", "1d", "1/3", "2/3", 0.5], ["Au", "1e", "2/3", "1/3", 0], ["Zn", "3k", 0.3876, 0.3283, 0.5]]}}, "values": {"formation_energy_eV_per_atom": -0.531, "energy_above_hull_meV_per_atom": 8, "cohesive_energy_eV_per_atom": 4.27, "band_gap_eV": 0.0, "states_at_fermi_level_per_eV_per_atom": 0.67, "unenhanced_sommerfeld_coefficient_mJ_per_K2_per_mol_of_atoms": 1.57, "density_g_per_cm3": 9.06, "volume_Å3_per_atom": 16.94, "magnetic_order": "none", "formation_energy_with_spin_orbit_eV_per_atom": -0.541, "band_gap_with_spin_orbit_eV": 0.0, "states_at_fermi_level_with_spin_orbit_per_eV_per_atom": 0.67, "dimensions_of_bonding": 3, "is_polar": false, "nearest_neighbours_Å": {"Ni–Zn": 2.58, "Au–Zn": 2.62, "Pd–Zn": 2.63, "Zr–Ni": 2.71}, "neighbours": {"Zr": "2 Ni at 2.71 Å, 2 Pd at 2.83 Å, 6 Zn (2 at 2.85, 2 at 3.02 and 2 at 3.16 Å), 1 Au at 2.90 Å and 2 Zr at 3.46 Å", "Ni": "3 Zn at 2.58 Å and 6 Zr at 2.71 Å", "Pd": "3 Zn at 2.63 Å and 6 Zr at 2.83 Å", "Au": "6 Zn at 2.62 Å and 3 Zr at 2.90 Å", "Zn": "1 Ni at 2.58 Å, 2 Au at 2.62 Å, 1 Pd at 2.63 Å and 6 Zr (2 at 2.85, 2 at 3.02 and 2 at 3.16 Å)"}, "shortest_distances_of_other_pairs_Å": {"Zn–Zn": 3.4, "Ni–Ni": 3.46, "Pd–Pd": 3.46, "Au–Au": 3.46}, "lowest_mixture_of_other_formulas": [{"formula": "ZrZn2", "space_group": "Fd-3m", "share_of_atoms": 0.25, "formation_energy_eV_per_atom": -0.374, "structure_is_from": "the Materials Project"}, {"formula": "ZrPdAu", "space_group": "I4mm", "share_of_atoms": 0.25, "formation_energy_eV_per_atom": -0.796, "structure_is_from": "OQMD"}, {"formula": "Zr3Ni2AuZn3", "space_group": "P-62m", "share_of_atoms": 0.25, "formation_energy_eV_per_atom": -0.477, "structure_is_from": "OQMD"}, {"formula": "Zr3Ni2PdZn3", "space_group": "P-62m", "share_of_atoms": 0.25, "formation_energy_eV_per_atom": -0.507, "structure_is_from": "OQMD"}], "energy_above_that_mixture_meV_per_atom": 8}, "notes_on_the_results": {"notes": ["The formation energy is relative to ω-Zr (lower in r²SCAN than its usual form), ferromagnetic fcc Ni, fcc Pd (ferromagnetic in r²SCAN, unlike the real metal; the moments lower that metal by about 10 meV per Pd atom), fcc Au and hcp Zn.", "No lower state came from starting with parallel spins."]}, "run_times": {"relaxation_and_ground_state": ["The learned potential PET-OMat, first guess at the structure, which DFT may not use (9 atoms): 6 s on 4 vCPUs (AMD EPYC).", "Our DFT code, r²SCAN single point, 5 runs (9 atoms): from 9 s (250 k-points, light settings) to 21 s (686 k-points) on 4 vCPUs (Intel Xeon), summing to 77 s.", "Our DFT code, r²SCAN relaxation (9 atoms, 297 k-points, 5 steps): 8 s on 16 vCPUs (Intel Xeon).", "Our DFT code, r²SCAN single point with band energies (9 atoms, 396 k-points, bands at 176 k-points): 17 s on 16 vCPUs (Intel Xeon).", "Our DFT code, r²SCAN single point with density of states (9 atoms, 144 k-points, 1,152-point k-mesh for the density of states): 22 s on 4 vCPUs (Intel Xeon).", "Our DFT code, r²SCAN+SOC single point with density of states (9 atoms, 144 k-points, 1,152-point k-mesh for the density of states): 22 s on 16 vCPUs (Intel Xeon).", "Together these used 20 vCPU-minutes."]}}